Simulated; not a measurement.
{"property": "core-level binding energies and their shifts (XPS)", "surface": "TiN(111), with a full layer of O in the places of the next N, and H on one O in three", "species": "What this step leaves on the surface.", "step": "First ligand exchange, on TiN(111), with a full layer of O in the places of the next N, and H on one O in three: HfCl₄ binds at O–H and loses Cl as HCl", "equation": "O–H* + HfCl₄ → O–HfCl₃* + HCl", "notation": "A star marks what is bound to the surface.", "molecules": ["HfCl₄, hafnium tetrachloride", "HCl, hydrogen chloride"], "series": ["Core levels after a step on several surfaces: HfCl₄ binds at X–H and loses Cl as HCl, changing the surface", "Core levels after a step on TiN(111), with a full layer of O in the places of the next N, and H on one O in three: MCl₄ binds at O–H and loses Cl as HCl, changing the central atom M", "Core levels after a step on TiN(111), with a full layer of O in the places of the next N, and H on one O in three: HfL₄ binds at O–H and loses L as HL, changing the ligand L"], "slab": "The slab was cut from the bulk crystal, with 7 atomic layers, of which 4 are Ti. The lowest 3 are held at the bulk's places. A held layer of O covers its back. Here its cell has 48 Ti, 36 N, 24 O, 3 H, Hf and 3 Cl in all, on 0.93 nm², which makes 1.08 of the added species per nm². The full, ordered layer is an idealised ending.", "definition": "A binding energy is the energy that takes one electron out of that atom's core shell, with the other electrons relaxed and the nuclei held, as in the main line of an X-ray photoelectron spectrum (XPS). It counts from the Fermi level. For a shift from a gas, the clean face's work function is added. A shift is this line less the other, so that a positive one is a higher binding energy. Its initial-state part is the change in the depth of the shell's Kohn–Sham level without a hole, and its final-state part is the rest, which is negative where the hole is better screened. Satellites, multiplets and vibrations are left out.", "method": "Plane-wave PAW DFT in VASP 6.6.1, in r²SCAN, RPBE and PBEsol, all on that one structure, with a cutoff of 450 eV, real-space projectors, Gaussian smearing of 0.15 eV, a shifted 3×3 mesh, and the Coulomb kernel cut off across the vacuum. The PAW files are Ti_sv, N_GW, O, H, Hf_sv_GW and Cl_GW. Each energy is the difference of two self-consistent total energies, with and without the hole (ΔSCF). The hole is spherical and has no spin, and the rest of the core is frozen. The runs have no spin. The electron goes to the Fermi level. Our own classical correction, for a charge and its mirror image with the calculated dipole, takes out the repulsion of the hole's periodic images. Charges are Bader's, from critic2, and count the hole's own. They're only a rough guide to a shift, since a hole makes its atom's basin swell, and the border between two atoms of one element moves easily. So a species' gain of Bader electrons overstates what the hole draws from the slab, most of all where its atom is bonded to the surface. A bond here is a distance within about 0.4 Å of the sum of two covalent radii.", "scale": "The calculation gives only differences, so each functional is made to match one measured line of each element, which no shift depends on: Hf 4f7/2 at 14.2 eV from the Fermi level in hafnium (as given by the X-Ray Data Booklet); Cl 2p3/2 at 207.39 eV in HCl gas (as given by Beach, 1985); O 1s at 539.9 eV in H2O gas (as given by Ozaki et al., 2016); N 1s at 405.52 eV in NH3 gas (as given by Jana and Herbert, 2023); Ti 2p3/2 at 453.8 eV from the Fermi level in titanium (as given by the X-Ray Data Booklet).", "known_errors": "Our lab check was on faces of metals, clean and with atoms or small molecules. r²SCAN missed 19 measured shifts of the substrate's own top atoms by 0.07 eV on average, or 20% of their mean size (RPBE by 0.06 eV and PBEsol by 0.06 eV), and by 0.1 at most, and had the right sign in 15 of the 15 of 0.2 eV or more. It missed 34 binding energies by 0.20 eV on average, or 0.05% (RPBE by 0.26 eV and PBEsol by 0.27 eV), and by 0.7 at most. In a change of those from one species or surface to another it missed by 0.29 eV, or 23% of the changes' mean size. That met our own marks. It had no case like this one, with such a species on this sort of substrate, so these values' errors may be larger. A transition metal's own line in a compound is less sure: r²SCAN missed 6 measured shifts of Ti, Cr, Fe and Co between gases by 0.45 eV on average, or 18% (HSE06 by 0.30 eV). The scale of Hf and Ti is set in a metallic crystal, and carries over to other materials less well. On such scales r²SCAN's binding energies of gases were off from measurements by -0.1 to +0.1 eV for Sn, -1.2 to -0.3 eV for Ti, -1.1 to -0.3 eV for Cr, +0.3 to +0.4 eV for Fe and +0.2 to +0.9 eV for Co (at most 0.3%), and no other element was tested. A distance between such a line and another element's has that error too, and shifts between like compounds should be surer. On the molecules by which we chose the PAW files, r²SCAN's shifts differed on average from those of all-electron PySCF, whose whole core relaxes, by 0.04 eV for Hf (2%; 3 molecules; 0.25 eV in the final-state part alone), 0.09 eV for Cl (3%; 7 molecules; 0.03 eV in the final-state part alone), 0.03 eV for O (2%; 8 molecules; 0.05 eV in the final-state part alone), 0.04 eV for N (1%; 8 molecules; 0.02 eV in the final-state part alone) and 0.09 eV for Ti (3%; 3 molecules; 0.10 eV in the final-state part alone). In tests on Al, Cu or Ru, a line moved by 0.02 eV on average and 0.07 at most with the holes twice as far apart, at the same coverage (6 holes, in PBEsol); by 0.01 eV on average and 0.02 at most with a finer k-mesh (6 holes, in PBEsol); by 0.04 eV on average and 0.14 at most with a cutoff of 600 eV and exact projectors (6 holes, in r²SCAN). At the top of a tall species the holes' distance moved one by 0.11 eV. No thicker slab of a metal was tested. No shift of a surface species from a free molecule was checked against measurements, and such a one also has the error of the face's vacuum level. The lines are for this coverage, and include the field of the species in the other cells. In three PBEsol tests outside metals, a quarter of the coverage moved a line by 0.14 to 0.37 eV, or 14 to 27% of the species' change to the vacuum level. A line also depends on its structure: bonds 0.02 Å shorter moved one molecule's Hf 4f by 0.22 eV.", "substrate": {"about": "Its own lines are of a hole in a supercell of 128 atoms of the bulk crystal, at the slab's calculated lattice. The scales' crystals have lattices of their own, so even a pure metal's line can differ a little from the one that sets its scale.", "binding_energy_eV": {"Ti 2p3/2": {"r²SCAN": 454.73, "RPBE": 454.75, "PBEsol": 454.76}, "N 1s": {"r²SCAN": 397.22, "RPBE": 397.22, "PBEsol": 397.43}}, "clean_face's_work_function_eV": {"r²SCAN": 3.48, "RPBE": 3.35, "PBEsol": 3.56}, "work_function_with_the_species_in_r²SCAN_eV": 5.54}, "lines": [{"line": "Hf 4f7/2", "atom": "Hf1", "which_is": "Hf in Cl3Hf, bonded to 3 Cl, and to 3 O of the surface", "atoms_like_it_with_itself": 1, "bond_lengths_ang": {"Cl": [2.34, 2.34, 2.42], "surface O": [2.18, 2.24, 2.24]}, "height_over_the_clean_face's_outermost_heavy_atom_ang": 1.5, "binding_energy_eV": {"r²SCAN": 16.81, "RPBE": 16.55, "PBEsol": 16.4}, "shifts": [{"from": "free HfCl4's Hf bonded to 4 Cl", "eV": {"r²SCAN": -3.98, "RPBE": -4.02, "PBEsol": -3.93}, "initial-state_part_in_r²SCAN_eV": -1.83, "final-state_part_in_r²SCAN_eV": -2.15}], "in_r²SCAN": {"bader_charge_without_and_with_the_hole_e": [2.49, 2.39], "species'_gain_of_bader_electrons_with_the_hole": 0.82, "correction_for_the_hole's_images_already_included_eV": -0.03}}, {"line": "Cl 2p3/2", "atom": "Cl2", "which_is": "Cl in Cl3Hf, bonded to Hf", "atoms_like_it_with_itself": 3, "bond_lengths_ang": {"Hf": [2.34]}, "height_over_the_clean_face's_outermost_heavy_atom_ang": 2.7, "binding_energy_eV": {"r²SCAN": 198.57, "RPBE": 198.56, "PBEsol": 198.54}, "shifts": [{"from": "free HfCl4's Cl bonded to Hf", "eV": {"r²SCAN": -4.08, "RPBE": -4.11, "PBEsol": -4.04}, "initial-state_part_in_r²SCAN_eV": -2.51, "final-state_part_in_r²SCAN_eV": -1.57}], "in_r²SCAN": {"bader_charge_without_and_with_the_hole_e": [-0.61, 0.06], "species'_gain_of_bader_electrons_with_the_hole": 0.42, "range_of_the_like_atoms'_initial-state_shifts_from_this_one_eV": [0.0, 0.23], "correction_for_the_hole's_images_already_included_eV": -0.19}}, {"line": "O 1s", "atom": "O3", "which_is": "surface O bonded to 3 Ti, and to Hf of the species", "atoms_like_it_with_itself": 3, "bond_lengths_ang": {"Ti": [2.04, 2.05, 2.07], "species Hf": [2.24]}, "height_over_the_clean_face's_outermost_heavy_atom_ang": 0.0, "binding_energy_eV": {"r²SCAN": 530.7, "RPBE": 530.57, "PBEsol": 530.78}, "in_r²SCAN": {"bader_charge_without_and_with_the_hole_e": [-1.3, -0.84], "correction_for_the_hole's_images_already_included_eV": -0.01}}], "agreement_of_the_functionals": {"shifts_whose_sign_they_agree_on": 2, "shifts_whose_sign_they_disagree_on": 0, "their_mean_span": "0.08 eV, or 2% of the shifts' mean size"}, "clean_face's_top_atoms'_binding_energies_in_r²SCAN_eV": ["O bonded to H and 3 Ti, 0.0 Å deep: 532.67", "O bonded to 3 Ti, 0.1 Å deep: 530.14"], "structure": {"about": "In Å, with z along the outward normal. The atoms with lines are numbered, and the rest of the species and the slab's nearest atoms follow.", "cell_ang": [[10.347, 0.0, 0.0], [-5.174, 8.961, 0.0], [0.0, 0.0, 23.0]], "atoms": ["Hf1 0.00 0.00 0.00", "Cl2 -1.10 1.69 1.19", "O3 0.79 -1.42 -1.55", "Cl -1.08 -1.87 1.09", "Cl 2.02 -0.12 1.19", "H -1.64 -2.84 -0.59", "Ti -0.86 -1.49 -2.74", "Ti 1.77 -0.03 -2.68", "Ti 1.62 -2.97 -2.64", "O 0.78 1.35 -1.52", "O -1.62 -0.03 -1.54", "N -0.01 -0.02 -3.87", "N 2.58 -1.52 -3.83", "N -0.02 -3.02 -3.85", "O -1.73 -3.01 -1.56", "O 3.45 -0.03 -1.67", "O 0.84 -4.48 -1.64", "O 3.43 -2.99 -1.51", "O -1.74 2.97 -1.67", "Ti -0.91 1.52 -2.69", "H 3.43 -2.98 -0.55", "Ti 0.86 -1.53 -5.09"]}, "run_times": ["the ground state of a slab in VASP, in PBEsol and then RPBE and then r²SCAN (115 atoms): 4,217 s on 16 vCPUs (AMD EPYC).", "a core hole of a slab in VASP, in PBEsol and then RPBE and then r²SCAN, 3 runs (115 atoms): 3,235 to 4,074 s each on 16 vCPUs (AMD EPYC, Intel Xeon)."]}